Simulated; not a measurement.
{"material": "Rh(111) on CaWO₄(001) (scheelite structure)", "family": "metal films on oxides and halides", "design": {"metal": "Rh(111)", "substrate": "CaWO4(001)"}, "interface": "Rh(111) on CaWO₄(001) (scheelite structure)", "metal_structure": "fcc", "model": "A clean film on a clean face, at 0 K. It is strained to a common cell with at least six of its atoms to a layer, and never to a smaller one or a multiple of that, even where the two lattices match, so it usually meets the face at many different sites. The work of adhesion is the work to part them, or twice the metal's surface energy if that is less. The contact angle follows from it by the Young–Dupré equation.", "method": "r²SCAN+rVV10 with PAW at 450 eV, in the DFT code. The learned potential PET-MAD searched for the face's reconstruction and the film's placing, and DFT relaxed the lowest that it found, with the ceramic's lower half held and the film's outer layers rigid. There is no dipole correction. Each material's crystal and surface energy, and an insulator's band edges, were calculated once beforehand, and aren't among this design's timed runs.", "check_against_measurements": {"summary": "The work of adhesion was compared with published wetting, mostly read at second hand (Harding 1970, Ogino 1973, Li 1992, Gladkikh 2015, and others). Nearly all is of liquid drops, whose works were divided by 0.78, the median ratio of the liquids' measured tensions to the calculated surface energies. On 46 pairs, changes were 0.73 J/m² off, against 0.84 for predicting none, but changes of substrate alone were no better than predicting none, and Fe, Co and Ni on silica came out about 1 J/m² too low. So the least change is supported only for a change of metal. A single contact angle, fitted to all pairs, does better, at 0.60. Pairs that reacted in the laboratory were left out, though some are allowed here, such as Ti on MgO. The angle was not scored, and the height and the barrier are unchecked. Three pairs that were found later, on Y₂O₃ and BaTiO₃, were missed by 0.4 to 0.6 J/m², and leave those figures nearly as they are. Only 16 of the listed crystals were compared, so the rest are unchecked, as are films of Sb, Bi and compounds.", "properties": {"work of adhesion": {"bar": "missed, with an error in a change of 0.73 J/m² where at most 0.45 was allowed, and 73% of signs right where 80% were needed", "least_change_taken_as_resolved": "0.8 J/m²"}}, "failed": {"a work of adhesion's change between two substrates": "an error in a change of 0.68 J/m², against a bar of 0.45 and 0.60 for predicting no change"}}, "warnings": ["There is no Hubbard U, and no spin unless the metal is a magnet, so electrons that pass to the oxide's cations are poorly described."], "work_of_adhesion_J_per_m2": 0.82, "work_to_part_J_per_m2": 0.82, "work_to_part_before_sides_relax_J_per_m2": 1.26, "work_to_part_by_PET_MAD_J_per_m2": 0.41, "given_back_as_sides_relax_J_per_m2": {"film": 0.1, "ceramic": 0.34}, "contact_angle_degrees": 134, "metal_surface_energy_J_per_m2": 2.67, "ceramic_surface_energy_mean_of_both_faces_J_per_m2": 0.75, "first_layer_above_highest_ceramic_atom_angstrom": 1.97, "first_layer_to_nearest_ceramic_atom": {"Rh–O": {"least_angstrom": 2.06, "mean_angstrom": 2.54, "film_atoms": 13, "film_atoms_near_the_least": 6, "near_means_within_angstrom": 0.35}, "Rh–Ca": {"least_angstrom": 3.07, "mean_angstrom": 3.66, "film_atoms": 13, "film_atoms_near_the_least": 3, "near_means_within_angstrom": 0.35}, "Rh–W": {"least_angstrom": 2.81, "mean_angstrom": 3.56, "film_atoms": 13, "film_atoms_near_the_least": 3, "near_means_within_angstrom": 0.35}}, "in_the_top_angstrom_of_a_cell_of_the_bare_face": "2 O", "area_angstrom2": 81.6, "film_principal_strains": [0.065, -0.0511], "angle_as_laid_between_film_shortest_in_plane_bond_and_face_shortest_repeat_degrees": 8.1, "k_mesh": [4, 3, 1], "electron_barrier_with_HSE06_edges_eV": 1.66, "ceramic_HSE06_gap_on_its_mesh_eV": 5.69, "barrier_range_over_the_middle_atoms_eV": 0.48, "barrier_definition": "The bulk's HSE06 conduction edge, lined up on the electrostatic potential at the slab's middle atoms, less the slab's r²SCAN+rVV10 Fermi level. The range is the span of those atoms' line-ups. That span is between single sites of a thin, relaxed slab, and isn't the mean's error. In 173 test designs the innermost atoms alone moved the mean by at most about 0.25 eV.", "bulk_HSE06_and_r2SCAN_edges_seconds_on_16_CPUs": 57, "crystals": ["CaWO₄ is indexed in I41/a, with a = 5.217 Å, c = 11.261 Å, as DFT relaxed it. It started from the Crystallography Open Database's entry 9009627, which PET-MAD relaxed first."], "structure_relaxed_by_PET_MAD": {"cell_angstrom": [[5.217, 5.217, 0.0], [-5.217, 10.433, 0.0], [0.0, 0.0, 29.961]], "elements": ["O", "O", "O", "O", "O", "O", "Ca", "Ca", "Ca", "W", "W", "W", "O", "O", "O", "O", "O", "O", "O", "O", "O", "O", "O", "O", "Ca", "Ca", "Ca", "W", "W", "W", "O", "O", "O", "O", "O", "O", "O", "O", "O", "O", "O", "O", "Ca", "Ca", "Ca", "W", "W", "W", "O", "O", "O", "O", "O", "O", "O", "O", "O", "O", "O", "O", "Ca", "Ca", "Ca", "W", "W", "W", "O", "O", "O", "O", "O", "O", "Rh", "Rh", "Rh", "Rh", "Rh", "Rh", "Rh", "Rh", "Rh", "Rh", "Rh", "Rh", "Rh", "Rh", "Rh", "Rh", "Rh", "Rh", "Rh", "Rh", "Rh", "Rh", "Rh", "Rh", "Rh", "Rh", "Rh", "Rh", "Rh", "Rh", "Rh", "Rh", "Rh", "Rh", "Rh", "Rh", "Rh", "Rh", "Rh", "Rh", "Rh", "Rh", "Rh", "Rh", "Rh", "Rh", "Rh", "Rh", "Rh", "Rh", "Rh", "Rh"], "positions_angstrom": [[-1.148, 11.318, 5.5], [4.069, 6.101, 5.5], [-1.148, 6.101, 5.5], [1.153, 4.341, 5.501], [1.153, 9.557, 5.501], [-4.063, 9.557, 5.501], [2.61, 2.612, 6.505], [2.61, 7.829, 6.505], [-2.606, 7.829, 6.505], [0.002, 0.004, 6.503], [0.002, 5.221, 6.503], [0.002, 10.437, 6.503], [-0.913, 14.364, 7.402], [-0.913, 3.931, 7.402], [-0.913, 9.147, 7.402], [0.915, 1.295, 7.402], [0.915, 6.512, 7.402], [0.915, 11.728, 7.402], [-1.743, 11.683, 8.287], [3.473, 6.466, 8.287], [-1.743, 6.466, 8.287], [1.745, 3.975, 8.285], [1.745, 9.191, 8.285], [-3.472, 9.191, 8.285], [0.001, 2.611, 9.237], [0.001, 7.827, 9.237], [0.001, 13.044, 9.237], [-2.607, 10.436, 9.245], [2.61, 5.219, 9.245], [-2.607, 5.219, 9.245], [3.867, 4.403, 10.221], [-1.349, 4.403, 10.221], [-1.349, 9.62, 10.221], [-3.867, 11.247, 10.221], [1.349, 6.03, 10.221], [1.349, 11.247, 10.221], [1.331, 3.421, 11.113], [1.346, 8.65, 11.211], [-3.917, 8.616, 11.188], [-1.337, 12.208, 11.182], [3.882, 7.013, 11.141], [-1.306, 7.042, 11.177], [0.002, -0.017, 12.076], [-0.0, 5.245, 12.065], [-0.008, 10.427, 12.129], [2.596, 2.622, 12.082], [2.628, 7.812, 12.122], [-2.612, 7.822, 12.112], [-3.434, 11.816, 13.106], [1.792, 6.545, 13.055], [1.819, 11.755, 13.072], [3.449, 3.864, 13.029], [-1.741, 3.83, 13.131], [-1.871, 9.12, 13.094], [0.9, 3.935, 13.887], [0.856, 9.029, 14.193], [-4.55, 9.175, 14.289], [-0.721, 11.721, 14.215], [4.353, 6.542, 13.949], [-0.837, 6.555, 14.147], [-2.655, 10.468, 14.944], [2.665, 5.178, 14.845], [-2.616, 5.207, 14.944], [0.01, 2.659, 14.784], [0.006, 7.772, 15.146], [-0.017, 13.019, 15.221], [1.204, 1.842, 15.825], [1.302, 6.725, 15.911], [1.518, 12.277, 15.885], [-1.535, 13.784, 15.958], [-1.107, 3.562, 15.847], [-1.372, 8.756, 15.853], [1.525, 13.071, 17.849], [0.391, 10.685, 18.002], [4.393, 13.5, 17.777], [3.171, 11.12, 18.061], [0.014, 15.149, 18.024], [-1.216, 12.674, 17.776], [2.76, 15.495, 18.055], [-1.637, 17.101, 18.019], [-2.825, 14.691, 18.033], [1.198, 17.512, 17.958], [-3.219, 19.147, 18.015], [0.85, 21.935, 17.93], [-0.501, 19.52, 17.936], [2.842, 13.937, 20.117], [1.654, 11.548, 20.156], [0.427, 9.148, 20.1], [4.532, 12.004, 20.086], [1.298, 15.996, 20.132], [0.102, 13.584, 20.117], [-1.116, 11.212, 20.085], [-0.31, 17.993, 20.129], [-1.535, 15.574, 20.149], [2.463, 18.39, 20.156], [-1.91, 20.011, 20.152], [-3.146, 17.59, 20.163], [0.85, 20.393, 20.036], [4.202, 14.844, 22.274], [2.998, 12.437, 22.274], [1.794, 10.029, 22.274], [0.59, 7.621, 22.274], [2.596, 16.851, 22.274], [1.393, 14.443, 22.274], [0.189, 12.035, 22.274], [0.991, 18.857, 22.274], [-0.212, 16.449, 22.274], [-1.416, 14.042, 22.274], [-0.614, 20.863, 22.274], [-1.818, 18.456, 22.274], [-3.021, 16.048, 22.274], [1.526, 12.972, 24.461], [0.322, 10.564, 24.461], [4.335, 13.373, 24.461], [3.131, 10.965, 24.461], [-0.079, 14.978, 24.461], [-1.283, 12.57, 24.461], [2.73, 15.379, 24.461], [-1.684, 16.984, 24.461], [-2.888, 14.577, 24.461], [1.125, 17.386, 24.461], [-3.289, 18.991, 24.461], [0.724, 21.8, 24.461], [-0.48, 19.392, 24.461]]}, "structure_relaxed_by_DFT": {"cell_angstrom": [[5.217, 5.217, 0.0], [-5.217, 10.433, 0.0], [0.0, 0.0, 29.961]], "elements": ["O", "O", "O", "O", "O", "O", "Ca", "Ca", "Ca", "W", "W", "W", "O", "O", "O", "O", "O", "O", "O", "O", "O", "O", "O", "O", "Ca", "Ca", "Ca", "W", "W", "W", "O", "O", "O", "O", "O", "O", "O", "O", "O", "O", "O", "O", "Ca", "Ca", "Ca", "W", "W", "W", "O", "O", "O", "O", "O", "O", "O", "O", "O", "O", "O", "O", "Ca", "Ca", "Ca", "W", "W", "W", "O", "O", "O", "O", "O", "O", "Rh", "Rh", "Rh", "Rh", "Rh", "Rh", "Rh", "Rh", "Rh", "Rh", "Rh", "Rh", "Rh", "Rh", "Rh", "Rh", "Rh", "Rh", "Rh", "Rh", "Rh", "Rh", "Rh", "Rh", "Rh", "Rh", "Rh", "Rh", "Rh", "Rh", "Rh", "Rh", "Rh", "Rh", "Rh", "Rh", "Rh", "Rh", "Rh", "Rh", "Rh", "Rh", "Rh", "Rh", "Rh", "Rh", "Rh", "Rh", "Rh", "Rh", "Rh", "Rh"], "positions_angstrom": [[-1.148, 11.318, 5.5], [4.069, 6.101, 5.5], [-1.148, 6.101, 5.5], [1.153, 4.341, 5.501], [1.153, 9.557, 5.501], [-4.063, 9.557, 5.501], [2.61, 2.612, 6.505], [2.61, 7.829, 6.505], [-2.606, 7.829, 6.505], [0.002, 0.004, 6.503], [0.002, 5.221, 6.503], [0.002, 10.437, 6.503], [-0.913, 14.364, 7.402], [-0.913, 3.931, 7.402], [-0.913, 9.147, 7.402], [0.915, 1.295, 7.402], [0.915, 6.512, 7.402], [0.915, 11.728, 7.402], [-1.743, 11.683, 8.287], [3.473, 6.466, 8.287], [-1.743, 6.466, 8.287], [1.745, 3.975, 8.285], [1.745, 9.191, 8.285], [-3.472, 9.191, 8.285], [0.001, 2.611, 9.237], [0.001, 7.827, 9.237], [0.001, 13.044, 9.237], [-2.607, 10.436, 9.245], [2.61, 5.219, 9.245], [-2.607, 5.219, 9.245], [3.867, 4.403, 10.221], [-1.349, 4.403, 10.221], [-1.349, 9.62, 10.221], [-3.867, 11.247, 10.221], [1.349, 6.03, 10.221], [1.349, 11.247, 10.221], [1.354, 3.436, 11.043], [1.364, 8.653, 11.157], [-3.905, 8.622, 11.129], [-1.363, 12.202, 11.133], [3.866, 7.0, 11.08], [-1.33, 7.025, 11.106], [0.001, -0.03, 12.095], [-0.006, 5.257, 12.067], [-0.015, 10.421, 12.157], [2.584, 2.626, 12.055], [2.63, 7.805, 12.09], [-2.619, 7.81, 12.072], [-3.461, 11.81, 13.055], [1.774, 6.549, 13.014], [1.786, 11.759, 13.027], [3.466, 3.854, 12.993], [-1.732, 3.829, 13.083], [-1.876, 9.11, 13.043], [0.938, 3.908, 13.771], [0.856, 9.029, 14.121], [-4.549, 9.158, 14.246], [-0.77, 11.715, 14.146], [4.317, 6.56, 13.862], [-0.879, 6.57, 14.019], [-2.678, 10.46, 14.9], [2.659, 5.189, 14.807], [-2.618, 5.201, 14.888], [0.02, 2.661, 14.692], [-0.034, 7.772, 15.052], [-0.051, 13.004, 15.166], [1.199, 1.826, 15.728], [1.212, 6.668, 15.82], [1.462, 12.217, 15.835], [-1.562, 13.787, 15.898], [-1.058, 3.604, 15.753], [-1.413, 8.725, 15.762], [1.548, 13.056, 17.785], [0.382, 10.664, 17.905], [4.381, 13.499, 17.693], [3.199, 11.111, 17.963], [0.029, 15.158, 17.923], [-1.213, 12.695, 17.714], [2.778, 15.505, 17.956], [-1.639, 17.098, 17.94], [-2.812, 14.703, 17.946], [1.202, 17.515, 17.859], [-3.188, 19.148, 17.921], [0.854, 21.941, 17.834], [-0.477, 19.516, 17.846], [2.877, 13.959, 20.034], [1.682, 11.553, 20.068], [0.462, 9.165, 20.013], [4.547, 12.006, 20.0], [1.308, 15.985, 20.052], [0.119, 13.586, 20.029], [-1.1, 11.226, 19.997], [-0.289, 18.003, 20.044], [-1.506, 15.593, 20.073], [2.476, 18.394, 20.071], [-1.898, 20.018, 20.071], [-3.127, 17.59, 20.079], [0.889, 20.395, 19.976], [4.207, 14.849, 22.173], [3.004, 12.441, 22.173], [1.8, 10.033, 22.173], [0.596, 7.626, 22.173], [2.602, 16.855, 22.173], [1.398, 14.447, 22.173], [0.195, 12.04, 22.173], [0.997, 18.861, 22.173], [-0.207, 16.454, 22.173], [-1.41, 14.046, 22.173], [-0.608, 20.868, 22.173], [-1.812, 18.46, 22.173], [-3.016, 16.052, 22.173], [1.532, 12.976, 24.36], [0.328, 10.568, 24.36], [4.341, 13.377, 24.36], [3.137, 10.97, 24.36], [-0.073, 14.982, 24.36], [-1.277, 12.575, 24.36], [2.736, 15.384, 24.36], [-1.678, 16.989, 24.36], [-2.882, 14.581, 24.36], [1.131, 17.39, 24.36], [-3.283, 18.995, 24.36], [0.73, 21.804, 24.36], [-0.474, 19.396, 24.36]]}, "run_times": ["search of a film's placings with PET-MAD (124 atoms): 142 s on 16 vCPUs (AMD EPYC).", "r²SCAN+rVV10 relaxation of a slab, 5 runs (52 to 124 atoms): 39 to 527 s each on 16 vCPUs (AMD EPYC, Intel Xeon).", "r²SCAN+rVV10 levels of a slab (124 atoms): 136 s on 16 vCPUs (AMD EPYC)."]}